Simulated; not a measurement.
{"formula": "C14H12N6S2", "space_group": "P-1", "property": "effective masses", "method": {"name": "r²SCAN+rVV10 without spin–orbit coupling or phonons, as the bare bands' conductivity masses, averaged over each edge's carriers at 300 K", "program": "The DFT code and BoltzTraP2 26.3.1"}, "notes": ["A carrier's mass is the harmonic mean over directions.", "The distance to the next band is the least at one k-point, among the states within 0.1 eV of the edge.", "A density-of-states mass gives the effective density of states at 300 K, and can lie under the conductivity mass where a band isn't parabolic.", "Values are capped at 50 mₑ. A heavier mass is only rough, and the interpolation's noise can make it far too light.", "Coordinates of k are in the reciprocal axes of the conventional cell.", "The remaining notes are on the crystal's structure and ground state.", "In a crystal of molecules, the gap in r²SCAN+rVV10 was typically 35 to 45% narrower than by G₀W₀ in our tests."], "structure": {"cell": {"a": 4.571, "b": 11.23, "c": 14.404, "alpha": 74.45, "beta": 83.4, "gamma": 81.28}, "sites": [["C", "2i", 0.023, 0.2226, 0.1899], ["C", "2i", 0.0426, 0.6481, 0.8374], ["C", "2i", 0.1003, 0.8458, 0.8599], ["C", "2i", 0.125, 0.6344, 0.3326], ["C", "2i", 0.2119, 0.1592, 0.2714], ["C", "2i", 0.2048, 0.8032, 0.5823], ["C", "2i", 0.2833, 0.7832, 0.9326], ["C", "2i", 0.2715, 0.2939, 0.8632], ["C", "2i", 0.2762, 0.1679, 0.8697], ["C", "2i", 0.336, 0.7013, 0.263], ["C", "2i", 0.3394, 0.6539, 0.953], ["C", "2i", 0.3488, 0.8288, 0.2498], ["C", "2i", 0.4519, 0.3263, 0.4958], ["C", "2i", 0.468, 0.3603, 0.7958], ["H", "2i", 0.0517, 0.408, 0.1996], ["H", "2i", 0.0589, 0.9468, 0.8401], ["H", "2i", 0.122, 0.5361, 0.3356], ["H", "2i", 0.1243, 0.1133, 0.9218], ["H", "2i", 0.1193, 0.3394, 0.9103], ["H", "2i", 0.1946, 0.8792, 0.2934], ["H", "2i", 0.2683, 0.4701, 0.5568], ["H", "2i", 0.3259, 0.2242, 0.2939], ["H", "2i", 0.387, 0.8336, 0.9718], ["H", "2i", 0.3761, 0.0859, 0.2529], ["H", "2i", 0.4876, 0.6017, 0.0079], ["H", "2i", 0.4707, 0.4586, 0.7896], ["N", "2i", 0.0531, 0.3108, 0.6112], ["N", "2i", 0.1589, 0.6868, 0.6115], ["N", "2i", 0.2204, 0.5868, 0.9067], ["N", "2i", 0.2418, 0.3815, 0.5497], ["N", "2i", 0.3574, 0.6119, 0.5671], ["N", "2i", 0.4632, 0.1067, 0.8144], ["S", "2i", 0.0039, 0.9255, 0.6233], ["S", "2i", 0.4999, 0.1676, 0.5061]], "relaxed_in": "r²SCAN+rVV10", "starting_structure": "a measured one from the Crystallography Open Database"}, "values": {"electron_mass_mₑ": 18, "electron_masses_by_direction_mₑ": {"at 16° from the normal to the ac plane": 13, "at 30° from the normal to the bc plane": 15, "at 9° from [101]": "over 50"}, "electron_density_of_states_mass_mₑ": 13, "effective_density_of_conduction_states_at_300_K_per_cm3": 1.2e+21, "conduction_bottom_at": "near k = (0.11, 0.25, 0.58)", "distance_to_the_next_conduction_band_eV": 0.0, "hole_mass_mₑ": 9.8, "hole_masses_by_direction_mₑ": {"at 13° from [1−10]": 3.9, "at 28° from a": 20, "normal to the ab plane": "over 50"}, "hole_density_of_states_mass_mₑ": 9.6, "effective_density_of_valence_states_at_300_K_per_cm3": 7.5e+20, "valence_top_at": "near k = (0.31, 0.42, 0.5)", "distance_to_the_next_valence_band_eV": 0.01}, "ground_state": {"method": "r²SCAN+rVV10", "program": "dft", "energy_above_hull_meV_per_atom": 275, "magnetic_order": "none"}, "notes_on_the_results": {"notes": ["Electrons, whose edge lies at a point near k = (0.11, 0.25, 0.58): 12.8 mₑ at 16° from the normal to the ac plane, 14.9 at 30° from the normal to the bc plane and 55 at 9° from [101], with a harmonic mean of 18.4. Their density-of-states mass, with all bands and valleys, is 12.8 mₑ. At the edge's own wavevector, the next band lies 0.10 eV higher. Among the states within 0.1 eV of the edge, that vertical distance falls to zero.", "Holes, whose edge lies at a point near k = (0.31, 0.42, 0.5): 3.94 mₑ at 13° from [1−10], 20.1 at 28° from a and 410 normal to the ab plane, with a harmonic mean of 9.80. Their density-of-states mass, with all bands and valleys, is 9.62 mₑ. At the edge's own wavevector, the next band lies 0.17 eV lower. Among the states within 0.1 eV of the edge, that vertical distance falls to about 0.01 eV."], "on_the_method": {"known_error": "We have no test on crystals of molecules or on bands as narrow as its electrons' and holes', whose masses depend strongly on the functional, and whose real carriers often hop as small polarons."}}, "run_times": {"this_property": ["r²SCAN+rVV10 single point with band energies, 5 runs (68 atoms, 16 k-points): from 12 s (bands at 2 k-points) to 2.0 min (bands at 320 k-points) on 16 vCPUs, summing to 4.6 min.", "BoltzTraP2, band interpolation and Boltzmann transport (68 atoms, 4 bands, 316 irreducible k-points): 2 s on 4 vCPUs (AMD EPYC).", "Together these used 74 vCPU-minutes."]}}